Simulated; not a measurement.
{"formula": "ThC2", "space_group": "C2/c", "property": "relaxed structure and ground state", "method": {"name": "r²SCAN0", "program": "dft", "in_general": "The crystal is relaxed with density functional theory in a plane-wave PAW code, using r²SCAN0, a hybrid of r²SCAN with a quarter of exact exchange, with spin. DFT starts from a learned potential's guess (PET-MAD or PET-OMat) where that lies near the starting structure, and from the starting structure too where the guess goes far. A few collinear magnetic orders are tried wherever a moment survives, and the relaxation keeps the starting symmetry unless such an order lowers it. All this is at 0 K, for perfectly ordered crystals, without zero-point energy, spin–orbit coupling, a Hubbard U or long-range dispersion forces. Here r²SCAN relaxes each crystal first and searches its magnetic orders. r²SCAN0 then relaxes it again on a coarser k-mesh, and its energy is corrected to the usual mesh by the change that r²SCAN shows between the two. In HSE06, where we tested it, that leaves an error of about 2 meV per atom in an insulator, and up to 20 in a metal. Where both functionals give a crystal no moments and a gap of over 0.15 eV, and r²SCAN shows that the coarser mesh displaces its structure, that is corrected in the same way."}, "notes": ["Thorium has no stable isotope, so this crystal is radioactive.", "r²SCAN0 began from r²SCAN's result, and ran on a coarser k-mesh. Its energy is corrected to the usual mesh by the change that r²SCAN shows between the two, which in a metal leaves it uncertain by 5 to 20 meV per atom."], "values": {"volume_Å3_per_atom": 15.57, "density_g_per_cm3": 9.1, "formation_energy_eV_per_atom": -0.399, "band_gap_eV": 0.0, "magnetic_order": "none"}, "structure": {"cell": {"a": 6.772, "b": 4.187, "c": 6.753, "beta": 102.63}, "sites": [["Th", "4e", 0, 0.2132, 0.25], ["C", "8f", 0.1987, 0.3655, 0.9469]], "relaxed_in": "r²SCAN0", "starting_structure": "a calculated one from the Materials Project", "before_relaxation": {"space_group": "C2/c", "cell": {"a": 6.728, "b": 4.269, "c": 6.728, "beta": 103.74}, "sites": [["Th", "4e", 0, 0.2111, 0.25], ["C", "8f", 0.1994, 0.3677, 0.9469]]}}, "notes_on_the_results": {"notes": ["Relaxed ThC₂: space group C2/c, 6 atoms in the primitive cell, 15.57 Å³ per atom, 9.10 g/cm³", "Neighbours: Th has 10 C at 2.43 to 2.94 Å and 6 Th (2 at 3.82 and 4 at 3.98 Å). C has 1 C at 1.31 Å and 5 Th at 2.43 to 2.94 Å.", "Formation energy: −0.399 eV per atom, from fcc Th (space group Fm-3m) and graphite (space group P6_3/mmc).", "Magnetism: no moments. No lower state with moments came from a search in r²SCAN.", "r²SCAN had relaxed the crystal to 15.67 Å³ per atom.", "Band gap (r²SCAN0): none, so it is a metal."]}, "run_times": {"this_calculation": ["r²SCAN single point, 7 runs (6 atoms): from 4 s (147 k-points) to 10 s (1,014 k-points) on 4 vCPUs (AMD EPYC), summing to 58 s.", "r²SCAN relaxation, 2 runs (6 atoms, 6 steps): 6 s (486 k-points) and 11 s (1,014 k-points) on 16 vCPUs (AMD EPYC).", "r²SCAN0 relaxation (6 atoms, 147 k-points, 6 steps): 2.2 min on 16 vCPUs (AMD EPYC).", "Together these used 44 vCPU-minutes."]}}